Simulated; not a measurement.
{"formula": "Ag6NiF8", "space_group": "R-3", "property": "dielectric response", "method": {"name": "r²SCAN+U (U = 2.4 eV on Ni) finite displacements for the vibrations and the Born charges, by forces and Berry phases, and HSE06 perturbation theory for the electronic permittivity, at 0 K, in its magnetic order", "program": "dft", "known_error": "In our tests of this method on magnetic insulators in which HSE06 gave a value, most of them with a U, the electronic permittivity was typically 5% from the measured one (12 crystals, whose mean errors reached 10%), and the static one typically 7% (15, many measured at room temperature, whose mean errors reached 21%)."}, "notes": ["Perturbation theory here doesn't take r²SCAN with spin, so the electronic permittivity is HSE06's, on the same structure.", "The indices and the reflectance, at normal incidence, hold well below the gap and above the vibrations, and the polarisability is by Clausius and Mossotti's relation. A single permittivity is a mean over directions, and the single index and the reflectance follow from the mean electronic permittivity. The principal indices are listed lowest first, and the birefringence is their spread.", "Tensors have x along a and y in the plane of a and b, and a Born tensor is that of the atom at its site's listed position, with a row for each direction of the field. An element's sites are numbered in the structure's order.", "The listed frequencies are harmonic, at Γ and transverse, with each degenerate set given once. Stability away from Γ wasn't calculated.", "The remaining notes are on the crystal's structure and ground state.", "In our tests on five chlorides and bromides, the gap in r²SCAN with a U was up to 1.5 eV too narrow. We have tested no fluoride, whose gap may be several eV too narrow.", "r²SCAN+U can choose the wrong magnetic order, or give one to a crystal that really has none."], "caution": "Some of these results are doubtful; see the notes after them.", "values": {"static_permittivity": 10.4, "electronic_permittivity": 3.28, "ionic_permittivity": 7.07, "refractive_index": 1.81, "principal_refractive_indices": [1.796, 1.796, 1.842], "birefringence": 0.046, "reflectance_below_the_gap": 0.083, "electronic_polarisability_Å3_per_formula_unit": 21.0, "static_permittivity_tensor": [[9.93, 0, 0], [0, 9.93, 0], [0, 0, 11.2]], "electronic_permittivity_tensor": [[3.23, 0, 0], [0, 3.23, 0], [0, 0, 3.39]], "born_charges_e": [{"site": "Ag", "mean": 1.38, "tensor": [[1.3, 0.03, -0.12], [0.02, 1.51, -0.1], [-0.13, -0.12, 1.33]]}, {"site": "Ni", "mean": 2.19, "tensor": [[2.24, -0.08, 0], [0.08, 2.24, 0], [0, 0, 2.09]]}, {"site": "F1", "mean": -1.34, "tensor": [[-1.41, -0.04, 0], [0.04, -1.41, 0], [0, 0, -1.21]]}, {"site": "F2", "mean": -1.3, "tensor": [[-1.36, 0.09, -0.22], [0.05, -1.25, 0.19], [-0.17, 0.2, -1.28]]}], "infrared_active_frequencies_cm-1": [60, 77, 83, 90, 127, 149, 172, 180, 218, 221, 240, 272, 372, 384], "permittivity_that_each_adds": [1.2, 0.19, 0.97, 0.02, 0.81, 1.32, 0.45, 0.09, 0.0, 1.11, 0.15, 0.26, 0.2, 0.3], "other_optical_frequencies_cm-1": [46, 53, 67, 72, 106, 118, 143, 152, 204, 206, 232, 277, 321, 430], "highest_polar_longitudinal_frequency_cm-1": 425}, "structure": {"cell": {"a": 7.078, "c": 14.103}, "sites": [["Ag", "18f", 0.0057, 0.4199, 0.0926], ["Ni", "3a", 0, 0, 0], ["F", "6c", 0, 0, 0.3473], ["F", "18f", 0.0272, 0.2435, 0.918]], "relaxed_in": "r²SCAN+U (U = 2.4 eV on Ni)", "starting_structure": "a calculated one from the Alexandria database"}, "ground_state": {"method": "r²SCAN+U", "program": "dft", "energy_above_hull_meV_per_atom": 16, "magnetic_order": "ferromagnetic", "kind_of_order_is_decided_in_this_method": false}, "notes_on_the_results": {"notes": ["Of the 7.07 that the ions add to the mean permittivity, 1.32 comes from the vibration at 149 cm⁻¹ (kinetic energy 65% F, 24% Ag and 11% Ni), 1.20 from that at 60 cm⁻¹ (91% Ag) and 1.11 from that at 221 cm⁻¹ (89% F). The polar vibrations' mean frequency, weighted by what each adds and taken over inverse squares, is 103 cm⁻¹.", "The lowest optical vibration's kinetic energy is 89% Ag and 11% F, and the highest one's 100% F.", "Where the gap without exact exchange is narrow or closed, as it is here, HSE06's electronic permittivity can be far off.", "The structure's symmetry forbids piezoelectricity.", "For comparison, the crystal was relaxed again and calculated wholly in PBEsol, with a U of 6.2 eV on Ni. Its volume there is 1.5% smaller. Its gap on the k-mesh is then 0.47 eV. That gives a mean electronic permittivity of 4.80 and a static one of 13.9, with the lowest vibration at 44 cm⁻¹. That relaxation, and any run in PBEsol with phonons or Berry phases, count in this record's times, but not in its values.", "The remaining notes are on the crystal's structure and ground state.", "The magnetic order is undecided, since the lowest states are too close to rank with confidence."]}, "run_times": {"this_property": ["r²SCAN+U finite-difference Γ-point phonons with their ground state (15 atoms, 5×5×5 k-mesh, spin-polarised): 8.2 min on 16 vCPUs (Intel Xeon).", "r²SCAN+U single point with Berry-phase polarisation, 16 runs (15 atoms, 6×6×6 k-mesh, spin-polarised): 14 s to 2.4 min each on 16 vCPUs, summing to 20 min.", "HSE06 single point (15 atoms, 50 k-points, spin-polarised): 49 s on 16 vCPUs (Intel Xeon).", "HSE06 DFPT permittivity and Born charges with their ground state (15 atoms, 50 k-points, further k-points of its own for the field's response, spin-polarised): 8.6 min on 32 vCPUs (Intel Xeon).", "PBEsol+U single point, 5 runs (15 atoms, spin-polarised): from 4 s (3×3×3 k-mesh, light settings) to 20 s (6×6×6 k-mesh) on 4 vCPUs (Intel Xeon), summing to 49 s.", "PBEsol+U search for the lowest filling of the orbitals, 2 runs (15 atoms, spin-polarised, light settings): 5 s (3×3×3 k-mesh) and 25 s (16 k-points) on 4 vCPUs (Intel Xeon).", "PBEsol+U relaxation (15 atoms, 80 k-points, spin-polarised, 7 steps): 29 s on 16 vCPUs (Intel Xeon).", "PBEsol+U single point with band energies, 2 runs (15 atoms, 6×6×6 k-mesh, spin-polarised): 12 s (bands at 113 k-points) and 12 s (bands at 25 k-points) on 16 vCPUs (Intel Xeon).", "PBEsol+U DFPT Γ-point phonons, permittivity and Born charges with their ground state (15 atoms, 6×6×6 k-mesh, further k-points of its own for the field's response, spin-polarised): 3.8 min on 16 vCPUs (Intel Xeon).", "Together these used 14 vCPU-hours."]}}